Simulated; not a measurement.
{"formula": "WMnIr6", "space_group": "P4/mmm", "property": "surface energy and work function", "of": {"face": "(2 0 1)", "termination": "WMnIr6, with WMnIr6 at 2.22 Å beneath it as cut"}, "method": {"name": "r²SCAN on a slab", "program": "dft", "known_error": "In our r²SCAN tests on four faces of Fe and Ni, work functions were 0.25 to 1.0 eV too low, and Fe's mean surface energy matched measurement; other magnets' are untested."}, "notes": ["The slab was started in the crystal's magnetic order, and no other was tried at the face.", "The surface stress is rough: in our test on one face of a metal, it went from 0.8 to 1.9 N/m with the mesh and the thickness.", "The moments are sizes, for each element's outermost atoms, however deep those lie. Each is within a sphere whose radius is about 0.4 of its atom's shortest bond, so a change in that bond at the face changes the value by that alone.", "The slab is bare and stoichiometric. A learned potential (PET-OMat) chose its cut and starting positions, from which r²SCAN relaxed it. A reconstruction may have been missed, and no other thickness was tried.", "The values leave out spin–orbit coupling.", "The remaining notes are on the crystal's structure and ground state.", "r²SCAN can give a metal moments that are too large, or that the real one lacks, and can choose the wrong order."], "structure": {"cell": {"a": 5.443, "c": 3.85}, "sites": [["W", "1a", 0, 0, 0], ["Mn", "1c", 0.5, 0.5, 0], ["Ir", "2f", 0, 0.5, 0], ["Ir", "4k", 0.2478, 0.2478, 0.5]], "relaxed_in": "r²SCAN", "starting_structure": "a calculated one from the Alexandria database", "slab": {"atoms": 40, "thickness_A": 11.1, "surface_cell": {"a": 5.44, "b": 9.43, "gamma": 90.0}}}, "values": {"surface_energy_J_per_m2": 2.67, "work_function_eV": 5.25, "tensile_surface_stress_averaged_over_directions_N_per_m": 3.3, "outer_atoms_move_out_from_slab_middle_A": {"Ir": -0.06, "W": -0.12, "Mn": 0.1}, "moment_within_spheres_of_topmost_atoms_μB": {"Mn": 4.02}, "their_moment_within_spheres_in_the_crystal_μB": {"Mn": 3.71}}, "ground_state": {"method": "r²SCAN", "program": "dft", "energy_above_hull_meV_per_atom": 0, "magnetic_order": "ferromagnetic"}, "notes_on_the_results": {"notes": ["The cut breaks 23.4 Ir–Ir (2.70 to 2.75 Å), 11.7 Mn–Ir (2.72 to 2.73 Å) and 11.7 W–Ir (2.71 to 2.72 Å) bonds per nm², for the two new faces together."]}, "run_times": {"this_property": ["The learned potential PET-OMat, first guess at the structure, which DFT may not use (8 atoms): 12 s on 4 vCPUs (Intel Xeon).", "The learned potential PET-OMat, screening and relaxations of candidate slabs, 3 runs (at most 96 atoms): from 27 s (1 face) to 2.3 min (13 faces) on 16 vCPUs, summing to 3.3 min.", "r²SCAN relaxation in a fixed cell, 4 runs (spin-polarised, cell with vacuum): from 51 s (32 atoms, 35 k-points, 5 steps) to 1.9 min (40 atoms, 28 k-points, 6 steps) on 16 vCPUs, summing to 4.7 min.", "r²SCAN single point, 8 runs (spin-polarised): from 28 s (8 atoms, 1,700 k-points) to 2.2 min (40 atoms, 60 k-points, cell with vacuum) on 16 vCPUs (Intel Xeon), summing to 8.6 min.", "Together these used 4.4 vCPU-hours.", "These runs were for 4 cuts of its faces together."]}}